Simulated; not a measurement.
{"formula": "SnWO4", "space_group": "P2_13", "property": "elastic stiffness", "method": {"name": "r²SCAN, from the stresses under strains of about 1% with the atoms relaxed, at 0 K", "program": "dft", "known_error": "In our tests of r²SCAN on semiconductors and insulators without moments, the bulk modulus was typically 6% from the measured one (167 crystals), and the shear modulus 4%, mostly too high (57)."}, "notes": ["The constants are the independent ones, in Voigt's notation.", "The first three moduli are a polycrystal's, as Hill's means of Reuss's and Voigt's bounds, and they give the sound speeds and the Debye temperature. The hydrostatic bulk modulus is a single crystal's, in the limit of zero pressure. The minimum conductivity is Cahill's estimate of what vibrations alone would carry in the same solid fully disordered, at high temperature, and isn't the crystal's.", "An elastically stable crystal can still have unstable vibrations.", "The values leave out spin–orbit coupling.", "The remaining notes are on the crystal's structure and ground state.", "A real form can lie above another if it is made at high pressure or temperature. DFT can also misrank two forms, as r²SCAN puts rutile above anatase, and hcp Co above bcc.", "In a wide-gap oxide of Ti, V, Nb, Ta, Mo or W, the gap in r²SCAN is typically 0 to 15% below the measured edge of absorption, by our tests.", "With spin–orbit coupling a gap in r²SCAN is usually too narrow, so it needn't be nearer the real one than the gap without."], "structure": {"cell": {"a": 7.361}, "sites": [["Sn", "4a", 0.3374, 0.3374, 0.3374], ["W", "4a", 0.6637, 0.6637, 0.6637], ["O", "4a", 0.8017, 0.8017, 0.8017], ["O", "12b", 0.0495, 0.3648, 0.2754]], "relaxed_in": "r²SCAN", "starting_structure": "a calculated one from the Open Quantum Materials Database"}, "values": {"bulk_modulus_GPa": 19.3, "shear_modulus_GPa": 17.3, "young_modulus_GPa": 39.9, "poisson_ratio": 0.16, "elastically_stable": true, "elastic_constants_GPa": {"C11": 42.6, "C12": 7.7, "C44": 17.1}, "density_g_per_cm3": 6.1, "hydrostatic_bulk_modulus_GPa": 19.3, "bulk_modulus_bounds_GPa": [19.3, 19.3], "shear_modulus_bounds_GPa": [17.3, 17.3], "universal_anisotropy_index": 0.0, "bulk_over_shear_modulus": 1.12, "young_moduli_along_x_y_z_GPa": [40.2, 40.2, 40.2], "linear_compressibilities_along_x_y_z_per_TPa": [17.2, 17.2, 17.2], "longitudinal_sound_speed_km_per_s": 2.63, "transverse_sound_speed_km_per_s": 1.68, "mean_sound_speed_km_per_s": 1.85, "debye_temperature_K": 216, "minimum_lattice_thermal_conductivity_W_per_m_K": 0.51}, "measured": ["Measured: bulk modulus 22.9 GPa (powder, synchrotron XRD in a diamond-anvil cell)."], "ground_state": {"method": "r²SCAN", "program": "dft", "energy_above_hull_meV_per_atom": 28, "magnetic_order": "none"}, "notes_on_the_results": {"notes": ["The remaining notes are on the crystal's structure and ground state.", "Another structure of this formula, a measured one (COD 9007595) in space group Pnna, lies 26 meV per atom below the crystal."]}, "run_times": {"this_property": ["r²SCAN relaxation in a fixed cell for the elastic constants, 3 runs (24 atoms, 54 k-points): from 13 s (4 steps) to 48 s (6 steps) on 16 vCPUs (AMD EPYC), summing to 1.8 min."]}}